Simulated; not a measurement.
{"formula": "HfZrFe2", "space_group": "P4/mmm", "property": "electric field gradients and quadrupole couplings", "method": {"name": "r²SCAN", "program": "dft", "known_error": "In our tests on 74 crystals, none a known magnet or with a U, 83 quadrupole couplings lay typically 10% from the measured ones, but small ones can be far off, and in four salts with nearly degenerate d orbitals Fe's Mössbauer splittings were mostly 1.6 to 3 times too large."}, "notes": ["The gradients are for atoms at rest. Vzz is the tensor's principal value of largest size. A coupling is the size of eQVzz/h, for the isotope's tabulated quadrupole moment Q (Stone, IAEA, INDC(NDS)-0833, 2021).", "Spin–orbit coupling is left out, which can move the gradients at and beside Hf. In our tests it moved some heavy elements' by next to nothing, and Bi's in Bi₂Se₃ by over half.", "The gradients are those of the magnetic state, whose order, uneven filling of the orbitals or slight distortion can give a site a gradient or an asymmetry that the structure's symmetry forbids. Where it makes a site's atoms differ, the largest is given. An NQR line leaves out the hyperfine field of that order, which would split it.", "The remaining notes are on the crystal's structure and ground state.", "r²SCAN puts the magnetic metals Cr, Fe and Co too low in energy beside many of their compounds, so one that has been made can seem unstable, most of all where that element is among its competing phases.", "r²SCAN can give a metal moments that are too large, or that the real one lacks, and can choose the wrong order."], "caution": "Some of these results are doubtful; see the notes after them.", "values": {"sites": {"Hf": {"Vzz_1e21_V_per_m2": 1.56, "asymmetry": 0.0, "Vzz_axis": "along c", "isotope": "177Hf", "quadrupole_coupling_size_MHz": 127, "highest_NQR_line_MHz": 27.3}, "Zr": {"Vzz_1e21_V_per_m2": 1.84, "asymmetry": 0.0, "isotope": "91Zr", "quadrupole_coupling_size_MHz": 7.81, "highest_NQR_line_MHz": 2.34}, "Fe": {"Vzz_1e21_V_per_m2": 0.68, "asymmetry": 0.76}}}, "structure": {"cell": {"a": 4.49, "c": 3.128}, "sites": [["Hf", "1a", 0, 0, 0], ["Zr", "1c", 0.5, 0.5, 0], ["Fe", "2e", 0, 0.5, 0.5]], "relaxed_in": "r²SCAN", "starting_structure": "a calculated one from the Alexandria database"}, "ground_state": {"method": "r²SCAN", "program": "dft", "energy_above_hull_meV_per_atom": 117, "magnetic_order": "antiferromagnetic"}, "notes_on_the_results": {"notes": ["At Zr and Fe, a coarser mesh of k-points may change the gradient by up to a quarter, or by 0.04 × 10²¹ V/m² where it is small."]}, "run_times": {"this_property": ["r²SCAN single point with electric field gradients, 2 runs (8 atoms, spin-polarised): 22 s (1,372 k-points) and 44 s (2,916 k-points) on 16 vCPUs (AMD EPYC)."]}}